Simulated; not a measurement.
{"formula": "CeGdPd2P2", "space_group": "P-3m1", "property": "magnetic ground state among collinear orders", "method": {"name": "r²SCAN", "program": "dft", "known_error": "On compounds of Ce, Yb and the actinides in our tests, it told rightly whether a magnet has a net moment or is an antiferromagnet in 29 of 41, and gave moments to 30 of 43 that have no magnetic order. Its competing phases and elements may have used any of our builds. Put on one zero, their energies agreed within 0.13 meV per atom in nine of ten, but about one magnetic run in fifty ended in another state."}, "notes": ["The moments are spins alone, and a site's is that within a sphere whose radius is about 0.4 of its atom's shortest bond.", "The polarisation is averaged over about 0.1 eV.", "r²SCAN leaves the 4f electron of trivalent Ce at the Fermi level, which can make an insulator a metal. A partly filled 4f shell has several states in r²SCAN, and a calculation can end in one that is up to 0.1 eV per atom above the lowest.", "r²SCAN can give a metal moments that are too large, or that the real one lacks, and can choose the wrong order.", "The moment on Ce is the spin alone, without the orbital moment, which opposes the spin and is usually larger."], "caution": "Some of these results are doubtful; see the notes after them.", "structure": {"cell": {"a": 4.209, "c": 7.75}, "sites": [["Ce", "1a", 0, 0, 0], ["Gd", "1b", 0, 0, 0.5], ["Pd", "2d", "1/3", "2/3", 0.2576], ["P", "2d", "1/3", "2/3", 0.7439]], "relaxed_in": "r²SCAN", "starting_structure": "a calculated one from the Open Quantum Materials Database"}, "values": {"magnetic_order": "ferromagnetic", "kind_of_order_is_decided_in_this_method": false, "net_moment_μB_per_formula_unit": 8.1, "magnetisation_T": 0.79, "site_moments_μB": {"Ce": 0.98, "Gd": 7.05, "Pd": -0.03, "P": -0.04}, "spin_polarisation_at_fermi_level_percent": 70, "list_of_orders": [{"order": "parallel spins", "energy_meV_per_magnetic_atom": 0}, {"order": "spins opposed in none of the Ce–Gd pairs at 3.88 Å, 2/3 of the Ce–Ce pairs at 4.21 Å and 2/3 at 7.29 Å", "energy_meV_per_magnetic_atom": 1.3}, {"order": "spins opposed in none of the Ce–Gd pairs at 3.88 Å, 2/3 of the Ce–Ce pairs at 4.21 Å and 1/3 at 7.29 Å", "energy_meV_per_magnetic_atom": 2.1}]}, "ground_state": {"method": "r²SCAN", "program": "dft", "energy_above_hull_meV_per_atom": 1}, "notes_on_the_results": {"notes": ["By their coarse meshes of k-points, the list's energies can be several meV off.", "The magnetic order is undecided, since the lowest states are too close to rank with confidence. One of them has opposed spins and no net moment, and the values are for another.", "This is the lowest state found from eight collinear starts. The list's distances and energies, per Ce or Gd atom, are from rougher runs with fewer k-points, on the structure relaxed from parallel spins. With the two compared states relaxed and with the full k-points, the best other state lies 0.8 meV per Ce or Gd atom higher. The list leaves out further states, from +3.1 up."]}}